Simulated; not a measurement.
{"formula": "SiC", "space_group": "R3m", "property": "point defect", "of": {"defect": "P on C's site", "site": ["C", "3a", 0, 0, 0.3167]}, "method": {"name": "HSE06 supercell at one k-point, with the atoms held where r²SCAN left them after a search in PBEsol, and corrected for its size", "program": "VASP 6.6.1, with our DFT code for the band gap and the permittivities, and pydefect 0.10.1 for the correction", "known_error": "Twenty donors' levels were 0.13 eV from measured ones on average, but the eight deeper than 0.1 eV were 0.3 off and the worst 1.2."}, "notes": ["Charges from +1 to −1 were calculated, in a supercell of 120 atoms whose images lie 10.7 Å apart. There, at one mean-value k-point, away from Γ, VASP relaxed ten defect structures with PBEsol, and then, with r²SCAN, the best at each charge that the defect held. A relaxation stops, often at its first step in the second functional, once it is predicted to gain under 4 meV more in the first or 8 meV in the second, and that gain is counted. One that runs out of steps may have up to 50 meV left. The size correction (after Kumagai and Oba) uses a static permittivity of 9.8 to 10.3 by axis. Of three sites it is on the one that is lowest at a charge of +1, by 0.02 and 0.08 eV in PBEsol. Its other charges were started only there, and on another site its levels may differ. Of the five sites that C has, only three were calculated.", "Only the nearest neighbours are listed, so longer bonds may be left out.", "The remaining notes are on the crystal's structure and ground state.", "The gap in r²SCAN is typically 20 to 30% too narrow, by our tests."], "caution": "Some of these results are doubtful; see the notes after them.", "values": {"host_band_gap_eV": 2.85, "stable_charges": [1, 0], "transition_levels": [{"charges": "+1/0", "above_valence_band_eV": null, "below_conduction_band_eV": null}]}, "structure": {"cell": {"a": 3.078, "c": 37.775}, "sites": [["Si", "3a", 0, 0, 0], ["Si", "3a", 0, 0, 0.1334], ["Si", "3a", 0, 0, 0.2668], ["Si", "3a", 0, 0, 0.5334], ["Si", "3a", 0, 0, 0.7334], ["C", "3a", 0, 0, 0.05], ["C", "3a", 0, 0, 0.1833], ["C", "3a", 0, 0, 0.3167], ["C", "3a", 0, 0, 0.5835], ["C", "3a", 0, 0, 0.7835]], "relaxed_in": "r²SCAN", "starting_structure": "a calculated one from the Materials Project"}, "ground_state": {"method": "r²SCAN", "program": "our DFT code", "energy_above_hull_meV_per_atom": 0, "magnetic_order": "none"}, "notes_on_the_results": {"notes": ["VASP then ran HSE06 on two of the defect's structures and on the perfect cell, with the atoms held. Those are the states that were stable in r²SCAN or might become so, and the hybrid hasn't tested any other charge. The valence-band top is the perfect cell's highest level, moved by r²SCAN's step from its k-point to the true top, and the gap of 2.9 eV is HSE06's by our DFT code.", "A carrier is widely spread in the hybrid. In so small a cell its exchange with itself and the size correction then make its level too deep, so that isn't settled.", "As the Fermi level rises through the gap, the defect's charge goes from +1 to 0. (+1/0) isn't settled, and came out 2.71 eV above the valence-band top and 0.14 eV below the conduction-band bottom. No negative state was found to be stable in the gap.", "Counting from the valence-band top, the study from r²SCAN's energies, in the same gap, has (+1/0) shallow, about 0.049 eV from the conduction-band bottom by a hydrogen-like model.", "At a charge of +1, it has 4 Si at 2.14 Å, where C had 4 Si at 1.89 Å. At a charge of 0, with one unpaired electron, it has 4 Si at 2.15 Å, where C had 4 Si at 1.89 Å.", "At a charge of 0 a carrier has a wide orbital, which in so small a cell gains up to 0.11 eV too much by exchange with itself, so it may be bound that much less.", "At a charge of −1 the extra electrons spread widely from each of the search's usual starting structures that settled in PBEsol, whose conduction band lies too low. So four distorted starting structures were relaxed again at a k-point where that band lies 0.66 eV higher. None gave a settled structure with those electrons localised in the gap. A DX centre isn't ruled out.", "HSE06 often makes so wide a gap too narrow, by a few tenths of an eV or, in the widest, by over 2 eV, so levels may lie further from one edge or both than is given, and one just inside the true gap may be missed.", "The remaining notes are on the crystal's structure and ground state.", "Another structure of this formula is level with the crystal within the error of its estimate. The estimate rests on a stored DFT result in VASP's r²SCAN, shifted by a fit to the scale of our DFT code's r²SCAN. Only the shift depends on a structure that a learned potential relaxed."]}, "run_times": {"this_property": ["Our DFT code, r²SCAN single point (10 atoms, 121 k-points): 5 s on 4 vCPUs (AMD EPYC).", "Our DFT code, HSE06 single point with band energies (10 atoms, 121 k-points, bands at 2 k-points): 2.6 min on 16 vCPUs (AMD EPYC).", "Our DFT code, r²SCAN single point with band energies (10 atoms, 200 k-points, bands at 4 k-points): 7 s on 4 vCPUs (AMD EPYC).", "Our DFT code, r²SCAN DFPT Γ-point phonons, permittivity and Born charges with their ground state (10 atoms, 121 k-points, 256-point k-mesh for the density and further k-points of its own for the field's response): 18 s on 16 vCPUs (AMD EPYC).", "pydefect, finite-size charge corrections, 10 runs: 2 to 3 s each on 4 vCPUs, summing to 21 s.", "Its runs, timed or not, include those on the perfect crystal, and the semilocal search for the defect's structures."]}}